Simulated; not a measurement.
{"formula": "K2PO4", "space_group": "P2_1/c", "property": "Bader charges", "method": {"name": "r²SCAN, with Bader's analysis of the density", "program": "our DFT code", "known_error": "In our tests on over 100 crystals, our DFT code's and VASP's mean charges of an element differed by 0.01 e in the median, and by about 0.3 e at most, in perchlorates, where our DFT code's match a calculation with all the electrons."}, "notes": ["Sites are numbered by element in the order of the structure's list, and are given only where an element's atoms differ by 0.05 e or more.", "A Bader charge is not an oxidation state: in a salt it's usually smaller, and in an alloy it also counts how the atoms share the space.", "Our own script averages the atoms' charges, and gives any maximum of the density on a bond between two like atoms of a non-metal or metalloid to those atoms.", "The remaining notes are on the crystal's structure and ground state.", "The gap in r²SCAN is typically 20 to 30% too narrow, by our tests."], "values": {"mean_charges_e": {"K": 0.88, "P": 3.81, "O": -1.39}, "charges_of_unlike_sites_e": {"O1": -1.56, "O2": -1.58, "O3": -0.85, "O4": -1.58}, "mean_basin_volumes_Å3": {"K": 19.2, "P": 3.0, "O": 16.8}}, "structure": {"cell": {"a": 5.886, "b": 10.195, "c": 7.349, "beta": 99.56}, "sites": [["K", "4e", 0.2379, 0.23, 0.4734], ["K", "4e", 0.2519, 0.5841, 0.3285], ["P", "4e", 0.277, 0.5756, 0.7796], ["O", "4e", 0.0688, 0.651, 0.8177], ["O", "4e", 0.2248, 0.0536, 0.1793], ["O", "4e", 0.3913, 0.5378, 0.9995], ["O", "4e", 0.4568, 0.6557, 0.7042]], "relaxed_in": "r²SCAN", "starting_structure": "a calculated one from the Materials Project"}, "ground_state": {"method": "r²SCAN", "program": "our DFT code", "energy_above_hull_meV_per_atom": 36, "magnetic_order": "none"}, "run_times": {"this_property": ["Our DFT code, r²SCAN single point with Bader charges (28 atoms, 90 k-points): 18 s on 16 vCPUs (AMD EPYC)."]}}